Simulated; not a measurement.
{"formula": "C4H9CdCl3N2O", "space_group": "P2_1/c", "property": "electric field gradients and quadrupole couplings", "method": {"name": "r²SCAN+rVV10", "program": "dft", "known_error": "In our tests on 74 crystals, 83 quadrupole couplings of various elements lay typically 10% from the measured ones, and within 25% four times in five, though small ones can be far off."}, "notes": ["The gradients are for atoms at rest. Vzz is the tensor's principal value of largest size. A coupling is the size of eQVzz/h, for the isotope's tabulated quadrupole moment Q (Stone, IAEA, INDC(NDS)-0833, 2021). A site's number counts its element's sites in the structure's order.", "Our tests had no ²H, and no ¹⁴N in a molecule. Where water or a CH₃, NH₃ or NH₄ group turns, a measured coupling is an average, and can be far smaller.", "The remaining notes are on the crystal's structure and ground state.", "The gap in r²SCAN+rVV10 is typically 20 to 30% too narrow, by our tests."], "caution": "Some of these results are doubtful; see the notes after them.", "structure": {"cell": {"a": 8.979, "b": 14.463, "c": 7.366, "beta": 94.38}, "sites": [["N", "4e", 0.0583, 0.0501, 0.2074], ["N", "4e", 0.1462, 0.0191, 0.7473], ["H", "4e", 0.0242, 0.6437, 0.9484], ["H", "4e", 0.0331, 0.6751, 0.4119], ["H", "4e", 0.1128, 0.6562, 0.7434], ["H", "4e", 0.1708, 0.0621, 0.2032], ["H", "4e", 0.1945, 0.585, 0.9168], ["H", "4e", 0.2224, 0.0662, 0.7067], ["H", "4e", 0.2999, 0.5846, 0.3554], ["H", "4e", 0.4076, 0.0863, 0.4891], ["H", "4e", 0.4765, 0.0624, 0.6854], ["Cd", "4e", 0.4201, 0.2364, 0.1574], ["C", "4e", 0.0023, 0.5276, 0.7729], ["C", "4e", 0.0554, 0.6085, 0.355], ["C", "4e", 0.088, 0.6074, 0.8502], ["C", "4e", 0.1852, 0.5645, 0.3265], ["O", "4e", 0.4008, 0.1005, 0.6186], ["Cl", "4e", 0.2112, 0.2411, 0.89], ["Cl", "4e", 0.3787, 0.7376, 0.5783], ["Cl", "4e", 0.406, 0.0568, 0.2002]], "relaxed_in": "r²SCAN+rVV10", "starting_structure": "a measured one from the Crystallography Open Database"}, "values": {"sites": {"N1": {"Vzz_1e21_V_per_m2": -3.6, "asymmetry": 0.73, "isotope": "14N", "quadrupole_coupling_size_MHz": 1.78, "highest_NQR_line_MHz": 1.66}, "N2": {"Vzz_1e21_V_per_m2": -3.52, "asymmetry": 0.77, "isotope": "14N", "quadrupole_coupling_size_MHz": 1.74, "highest_NQR_line_MHz": 1.64}, "H1": {"Vzz_1e21_V_per_m2": 2.73, "asymmetry": 0.05, "isotope": "2H", "quadrupole_coupling_size_MHz": 0.189, "highest_NQR_line_MHz": 0.144}, "H2": {"Vzz_1e21_V_per_m2": 2.96, "asymmetry": 0.08, "isotope": "2H", "quadrupole_coupling_size_MHz": 0.204, "highest_NQR_line_MHz": 0.157}, "H3": {"Vzz_1e21_V_per_m2": 2.74, "asymmetry": 0.05, "isotope": "2H", "quadrupole_coupling_size_MHz": 0.189, "highest_NQR_line_MHz": 0.144}, "H4": {"Vzz_1e21_V_per_m2": 2.87, "asymmetry": 0.15, "isotope": "2H", "quadrupole_coupling_size_MHz": 0.198, "highest_NQR_line_MHz": 0.156}, "H5": {"Vzz_1e21_V_per_m2": 2.8, "asymmetry": 0.04, "isotope": "2H", "quadrupole_coupling_size_MHz": 0.194, "highest_NQR_line_MHz": 0.147}, "H6": {"Vzz_1e21_V_per_m2": 2.88, "asymmetry": 0.15, "isotope": "2H", "quadrupole_coupling_size_MHz": 0.199, "highest_NQR_line_MHz": 0.157}, "H7": {"Vzz_1e21_V_per_m2": 2.89, "asymmetry": 0.09, "isotope": "2H", "quadrupole_coupling_size_MHz": 0.2, "highest_NQR_line_MHz": 0.154}, "H8": {"Vzz_1e21_V_per_m2": 3.5, "asymmetry": 0.12, "isotope": "2H", "quadrupole_coupling_size_MHz": 0.242, "highest_NQR_line_MHz": 0.188}, "H9": {"Vzz_1e21_V_per_m2": 3.65, "asymmetry": 0.11, "isotope": "2H", "quadrupole_coupling_size_MHz": 0.252, "highest_NQR_line_MHz": 0.196}, "Cd": {"Vzz_1e21_V_per_m2": 2.25, "asymmetry": 0.75}, "C1": {"Vzz_1e21_V_per_m2": -1.94, "asymmetry": 0.24}, "C2": {"Vzz_1e21_V_per_m2": -2.59, "asymmetry": 0.46}, "C3": {"Vzz_1e21_V_per_m2": 1.62, "asymmetry": 0.07}, "C4": {"Vzz_1e21_V_per_m2": -2.8, "asymmetry": 0.27}, "O": {"Vzz_1e21_V_per_m2": -12.9, "asymmetry": 0.82, "isotope": "17O", "quadrupole_coupling_size_MHz": 8.0, "highest_NQR_line_MHz": 2.18}, "Cl1": {"Vzz_1e21_V_per_m2": -6.72, "asymmetry": 0.06, "Vzz_axis": "at 88° to its shortest bond (to Cd)", "isotope": "35Cl", "quadrupole_coupling_size_MHz": 13.3, "highest_NQR_line_MHz": 6.64}, "Cl2": {"Vzz_1e21_V_per_m2": -7.59, "asymmetry": 0.09, "Vzz_axis": "at 89° to its shortest bond (to Cd)", "isotope": "35Cl", "quadrupole_coupling_size_MHz": 15.0, "highest_NQR_line_MHz": 7.51}, "Cl3": {"Vzz_1e21_V_per_m2": 5.94, "asymmetry": 0.05, "Vzz_axis": "at 86° to the line to its nearest atom, an H", "isotope": "35Cl", "quadrupole_coupling_size_MHz": 11.7, "highest_NQR_line_MHz": 5.87}}}, "ground_state": {"method": "r²SCAN+rVV10", "program": "dft", "energy_above_hull_meV_per_atom": 119, "magnetic_order": "none"}, "notes_on_the_results": {"notes": ["By Löwdin's projections, Cl1's p orbital along the axis of Vzz holds 1.97 electrons, and the two across it 1.88 each on average; Cl2's p orbital along the axis of Vzz holds 1.97 electrons, and the two across it 1.87 each on average; Cl3's p orbital along the axis of Vzz holds 1.84 electrons, and the two across it 1.90 each on average. These counts move charge from anions to cations, so they compare only between sites with like neighbours, and to about 0.03 electron. In our tests an imbalance of under 0.2 electron followed the gradient poorly.", "Where the asymmetry is near 1, Vzz's sign and axis say little.", "The remaining notes are on the crystal's structure and ground state.", "Its volume ends 5% smaller than in the measured structure from which it began. The calculation leaves out thermal and zero-point expansion."]}, "run_times": {"this_property": ["r²SCAN+rVV10 single point with electric field gradients (80 atoms, 40 k-points): 36 s on 16 vCPUs (AMD EPYC).", "r²SCAN+rVV10 single point (80 atoms, 40 k-points): 57 s on 16 vCPUs (AMD EPYC).", "Together these used 25 vCPU-minutes."]}}